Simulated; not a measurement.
{"formula": "Sr2MgAu3As4", "space_group": "P-4m2", "property": "electric field gradients and quadrupole couplings", "method": {"name": "r²SCAN", "program": "dft", "known_error": "These runs use's own PAW data, which differ from the ground state's."}, "notes": ["The gradients are for atoms at rest. Vzz is the tensor's principal value of largest size. A coupling is the size of eQVzz/h, for the isotope's tabulated quadrupole moment Q (Stone, IAEA, INDC(NDS)-0833, 2021). A site's number counts its element's sites in the structure's order.", "Spin–orbit coupling is left out, which can move the gradients at and beside Au. In our tests it moved some heavy elements' by next to nothing, and Bi's in Bi₂Se₃ by over half."], "caution": "Some of these results are doubtful; see the notes after them.", "structure": {"cell": {"a": 4.491, "c": 11.09}, "sites": [["Sr", "2g", 0, 0.5, 0.2616], ["Mg", "1a", 0, 0, 0], ["Au", "1b", 0.5, 0.5, 0], ["Au", "2g", 0, 0.5, 0.6322], ["As", "1c", 0.5, 0.5, 0.5], ["As", "1d", 0, 0, 0.5], ["As", "2g", 0, 0.5, 0.8619]], "relaxed_in": "r²SCAN", "starting_structure": "a calculated one from the Alexandria database"}, "values": {"sites": {"Sr": {"Vzz_1e21_V_per_m2": 1.77, "asymmetry": 0.06, "isotope": "87Sr", "quadrupole_coupling_size_MHz": 13.0, "highest_NQR_line_MHz": 2.17}, "Mg": {"Vzz_1e21_V_per_m2": -0.35, "asymmetry": 0.0, "isotope": "25Mg", "quadrupole_coupling_size_MHz": 1.7, "highest_NQR_line_MHz": 0.51}, "Au1": {"Vzz_1e21_V_per_m2": -2.96, "asymmetry": 0.0, "Vzz_axis": "along c", "isotope": "197Au", "quadrupole_coupling_size_MHz": 39.2, "highest_NQR_line_MHz": 19.6}, "Au2": {"Vzz_1e21_V_per_m2": -10.5, "asymmetry": 0.0, "Vzz_axis": "along c (towards a neighbouring As)", "isotope": "197Au", "quadrupole_coupling_size_MHz": 139, "highest_NQR_line_MHz": 69.7}, "As1": {"Vzz_1e21_V_per_m2": -14.4, "asymmetry": 0.0, "isotope": "75As", "quadrupole_coupling_size_MHz": 108, "highest_NQR_line_MHz": 54.2}, "As2": {"Vzz_1e21_V_per_m2": -14.0, "asymmetry": 0.0, "isotope": "75As", "quadrupole_coupling_size_MHz": 105, "highest_NQR_line_MHz": 52.6}, "As3": {"Vzz_1e21_V_per_m2": -12.6, "asymmetry": 0.12, "isotope": "75As", "quadrupole_coupling_size_MHz": 94.7, "highest_NQR_line_MHz": 47.4}}}, "ground_state": {"method": "r²SCAN", "program": "dft", "energy_above_hull_meV_per_atom": 107, "magnetic_order": "none"}, "notes_on_the_results": {"notes": ["By Löwdin's projections in the DFT code, Au1's d orbitals hold 9.74 electrons, and dxy + dx²−y² − (dxz + dyz)/2 − dz² is 0.00, with z along the axis of Vzz; Au2's d orbitals hold 9.60 electrons, and dxy + dx²−y² − (dxz + dyz)/2 − dz² is 0.00, with z along the axis of Vzz. These counts move charge from anions to cations, so they compare only between sites with like neighbours, and to about 0.03 electron. A positive imbalance makes Vzz more positive, but uneven p orbitals, which aren't counted, often outweigh it.", "The gradient at Au1 and Au2 is less sure than the known error says. Those of linear gold(I) were 11 to 38% too small, and those of square-planar gold(III) up to 1.9 mm/s off, most of all where the measured one is near zero.", "At Sr, Mg, As1, As2 and As3, a coarser mesh of k-points may change the gradient by up to a quarter, or by 0.04 × 10²¹ V/m² where it is small."]}, "run_times": {"this_property": ["r²SCAN single point with electric field gradients (10 atoms, 1,690 k-points): 3.8 min on 4 vCPUs (Intel Xeon).", "r²SCAN single point with electric field gradients on a coarser k-mesh as a check (10 atoms, 784 k-points): 74 s on 4 vCPUs (Intel Xeon).", "r²SCAN single point (10 atoms, 384 k-points): 24 s on 4 vCPUs (AMD EPYC).", "Together these used 22 vCPU-minutes."]}}